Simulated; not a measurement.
{"formula": "CaZrO3", "space_group": "R-3c", "property": "orbital make-up of the electronic states", "method": {"name": "r²SCAN, with Löwdin's projections of the states", "program": "our DFT code", "known_error": "In our tests on 61 crystals, our DFT code and VASP agreed within 0.05 eV on a centre and 1 point on a share nine times in ten, but another choice of orbitals often changes a share by 10 to 60% of itself, and typically moves a centre by 0.1 eV, or by 0.3 for an early metal's d and 0.7 for a metal's p."}, "notes": ["Our DFT code projects the states on free atoms' orbitals, made orthogonal by Löwdin's method, and our own script averages over energy, so counts and shares are approximate.", "A shell's centre is the mean energy of the middle 80% of its filled states, over all its element's atoms, and its marks are the means around their 10% and 90% points. Its count includes its share of the bonds, so a formally empty shell has one too.", "What a shell has below the lowest energy that is counted, as in the 2s bands of N, O and F, is left out, so its count can be short.", "Energies are from the valence-band top, and states are counted down to −12 eV. A shell may have gaps between its marks, so its centre is a mean and needn't be a level. Weight in a distant band can pull a mark far out, and the centre too.", "The shares of the highest filled and the lowest empty state are means over any states that are degenerate with them. Those within 0.3 eV can differ, since a flatter band nearby can outweigh that state.", "The rest of the states lies in shells that aren't named, such as most elements' outer s, or in no orbital, as between the atoms. Most metals' empty p shells aren't projected on, so their neighbours' counts and shares take in part of that weight.", "The empty d shell of Ca is projected on for the shares, and not for the counts.", "The d shell of Ca is wide enough to take in part of the neighbours' states, so its weight in the filled states can be too high.", "The remaining notes are on the crystal's structure and ground state.", "The gap in r²SCAN is typically 20 to 30% too narrow, by our tests."], "structure": {"cell": {"a": 5.706, "c": 13.996}, "sites": [["Ca", "6a", 0, 0, 0.25], ["Zr", "6b", 0, 0, 0], ["O", "18e", 0.4031, 0, 0.25]], "relaxed_in": "r²SCAN", "starting_structure": "a calculated one from the Open Quantum Materials Database"}, "values": {"filled_shells": {"Zr 4d": {"electrons_per_atom": 1.8, "centre_eV": -2.7, "lower_mark_eV": -3.5, "upper_mark_eV": -1.3}, "O 2p": {"electrons_per_atom": 5.1, "centre_eV": -1.58, "lower_mark_eV": -3.2, "upper_mark_eV": -0.3}}, "shares_within_0.3_eV_of_the_valence_band_top_percent": {"O 2p": 95, "Ca 3d": 2, "Zr 4d": 1, "the rest": 2}, "shares_within_0.3_eV_of_the_conduction_band_bottom_percent": {"Zr 4d": 84, "Ca 3d": 8, "O 2p": 4, "the rest": 4}, "shares_of_the_highest_filled_state_percent": {"O 2p": 98, "the rest": 2}, "shares_of_the_lowest_empty_state_percent": {"Zr 4d": 79, "Ca 3d": 8, "O 2p": 4, "the rest": 10}}, "ground_state": {"method": "r²SCAN", "program": "our DFT code", "energy_above_hull_meV_per_atom": 35, "magnetic_order": "none"}, "notes_on_the_results": {"notes": ["The remaining notes are on the crystal's structure and ground state.", "The crystal lies 35 meV per atom above another structure of this formula, a measured one (COD 1532747) in space group Pnma."]}, "run_times": {"this_property": ["Our DFT code, r²SCAN single point with density of states, 2 runs (10 atoms, 6×6×6 k-mesh, 12×12×12 k-mesh for the density of states): 9 s each on 16 vCPUs (AMD EPYC).", "Of these, the runs added for the analysis of the shells (methods run: r²SCAN) used 2.4 vCPU-minutes.", "Of these, the runs added for the analysis of the band edges (methods run: r²SCAN) used 2.4 vCPU-minutes.", "A calculation may also rest on runs that weren't added for it."]}}